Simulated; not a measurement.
{"formula": "Ti5Mn3", "space_group": "P4/mmm", "property": "Bader charges", "method": {"name": "r²SCAN, with Bader's analysis of the density", "program": "our DFT code", "known_error": "In our tests on over 100 crystals, our DFT code's and VASP's mean charges of an element differed by 0.01 e in the median, and by about 0.3 e at most, in perchlorates, where our DFT code's match a calculation with all the electrons."}, "notes": ["Sites are numbered by element in the order of the structure's list, and are given only where an element's atoms differ by 0.05 e or more.", "A Bader charge is not an oxidation state: in a salt it's usually smaller, and in an alloy it also counts how the atoms share the space.", "Our own script averages the atoms' charges, and gives any maximum of the density on a bond between two like atoms of a non-metal or metalloid to those atoms.", "Electrons between the atoms, as in an electride, count as an atom's unless the density has a maximum there.", "The remaining notes are on the crystal's structure and ground state.", "r²SCAN can give a metal moments that are too large, or that the real one lacks, and can choose the wrong order."], "values": {"mean_charges_e": {"Ti": 0.89, "Mn": -1.49}, "charges_of_unlike_sites_e": {"Ti1": 1.17, "Ti2": 0.82, "Ti3": 0.83, "Mn1": -1.65, "Mn2": -1.41}, "mean_basin_volumes_Å3": {"Ti": 12.0, "Mn": 18.4}}, "structure": {"cell": {"a": 3.021, "c": 12.645}, "sites": [["Ti", "1a", 0, 0, 0], ["Ti", "2g", 0, 0, 0.2288], ["Ti", "2h", 0.5, 0.5, 0.3888], ["Mn", "1b", 0, 0, 0.5], ["Mn", "2h", 0.5, 0.5, 0.121]], "relaxed_in": "r²SCAN", "starting_structure": "a calculated one from the Alexandria database"}, "ground_state": {"method": "r²SCAN", "program": "our DFT code", "energy_above_hull_meV_per_atom": 24, "magnetic_order": "ferrimagnetic"}, "run_times": {"this_property": ["Our DFT code, r²SCAN single point with Bader charges (8 atoms, 768 k-points, spin-polarised): 94 s on 4 vCPUs (AMD EPYC)."]}}